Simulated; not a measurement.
{"fragment": "CH3C(CH3)NH2", "formula": "C3H8N", "face": "Rh(111)", "about": "Part of a network of reactions for the thermal atomic layer deposition of Rh on itself. The slab was cut from the crystal at rev-vdW-DF2's lattice (a = 3.811 Å), and is 6.6 Å thick, with its lowest 50% of atoms held. In rev-vdW-DF2's tests of this slab with Cl, CO and an adatom, a finer k-mesh than the energies' moved an energy of adsorption by up to 0.01 eV (0.6%), a wider cell (where the site was the same) by 0.04 eV (2.1%), and more held layers by 0.06 eV (3.0%), where the percentages are of those energies' mean size. The clean slab has no moment in rev-vdW-DF2, but r²SCAN+rVV10 has a magnetic state that is 3 meV an atom lower, which isn't used.", "method": "Plane-wave PAW DFT. rev-vdW-DF2 made the structures and vibrations, from starts that learned potentials proposed, and r²SCAN+rVV10, optB88-vdW and RPBE are single points on those structures. optB88-vdW is close kin to rev-vdW-DF2, so their agreement shows little, and RPBE has no dispersion, so it binds large fragments too weakly. A star marks what is adsorbed. Each fragment is alone in its cell on a clean face, where a film that grows is crowded and rough. Energies are electronic, with no zero-point energy unless they say so. The slab is Rh64, with its lowest 32 atoms held, in a cell of 1.01 nm² by 22.5 Å, with a dipole correction. Its k-mesh is 2×2 shifted for structures and 3×3 shifted for energies, which are extrapolated from a Gaussian smearing of 0.2 eV. Each energy had a search for lower electronic states. rev-vdW-DF2's also tested for a magnet, and the other methods have spin only where it found one. Free molecules and solids were relaxed in rev-vdW-DF2 too, in cells and meshes of their own, and each method has one cutoff for them and the slab. Atoms count as bonded within 1.22 times the sum of their covalent radii plus 0.1 Å, and hollows of different stacking aren't told apart. Wavenumbers are with the slab held still, so by the reduced mass the stretch of a bond to one of its atoms is too low, by up to about half where that atom is much the lighter.", "search": "The learned potential PET-MAD relaxed 112 starts, which were made by docking it at random sites. It then tried 64 changes to the lowest. Another learned potential relaxed 144 more starts. DFT relaxed 2 of the proposed structures.", "known_errors": ["Against 9 binding energies of H, O and small molecules on Ru, Rh and Ir, derived from measurements, the mean absolute error was 0.33 eV (29% of the mean size) in rev-vdW-DF2, 0.49 (43%) in r²SCAN+rVV10, 0.33 (29%) in optB88-vdW and 0.29 (25%) in RPBE. In rev-vdW-DF2, all of them were too strong. RPBE's error is mostly that of NH₃ and two alkanes, which it binds too weakly or not at all. In rev-vdW-DF2, 7 differences between them of over 0.2 eV (0.61 on average) were 25% off, and 100% had the right sign. So rev-vdW-DF2 missed our pass mark (0.2 eV and 25%, with differences under 50% off and 85% right in sign). Trends between faces are barely tested. No measured case had a halogen, a precursor or a large ligand, or was on Mo or a compound.", "A random 75 early fragments were searched again, about three times as hard and from another seed. In rev-vdW-DF2 that found a state over 0.1 eV lower (3% of a mean formation energy) in 6 of them, by at most 0.8 eV. The larger ones among them had had about 50 to 65 starts on PET-MAD, where later ones have 112."], "formation_energy_eV": {"reaction": "3 CH4(g) + NH3(g) → CH3C(CH3)NH2* + 3.5 H2(g)", "rev-vdW-DF2": 1.05, "r²SCAN+rVV10": 1.12, "optB88-vdW": 1.03, "RPBE": 2.78, "range": "1.75 eV, 117% of their mean size (0.09 eV without RPBE)", "signs": "agree"}, "in_rev-vdW-DF2": {"bonded": "C to 1 Rh; N to 1 Rh", "bonds_to_the_slab_Å": {"C5–Rh(s)": [2.12], "N10–Rh(s)": [2.11]}, "own_bonds_Å": {"C1–C5": 1.52, "C5–C6": 1.52, "C5–N10": 1.49}, "bader_charge_e": 0.06, "bader_charges_e": {"C1": 0.01, "C5": 0.2, "C6": 0.01, "N10": -0.95}, "work_function_eV": {"clean": 5.43, "with_it": 4.34}, "d_band_centre_of_the_bonded_atoms_when_clean_eV": -1.77, "largest_move_of_a_slab_atom_Å": 0.18, "wavenumbers_cm-1": "50 98 118 215 224 266 291 356 401 411 547 587 761 907 911 961 963 1017 1072 1142 1244 1338 1353 1396 1411 1415 1426 1546 2856 2859 2913 2915 3006 3008 3315 3401", "poses_and_their_eV_above_it_on_the_structures_mesh": [["C to 1 Rh; N to 1 Rh", 0.0], ["C to 1 Rh; N to 1 Rh", 0.47]], "structure_Å": "C1 0.00 0.00 2.92; H2 -1.00 -0.10 2.46; H3 0.48 -0.99 2.89; H4 -0.13 0.29 3.98; C5 0.86 1.04 2.21; C6 2.18 1.25 2.93; H7 2.79 0.34 2.89; H8 1.99 1.51 3.99; H9 2.77 2.07 2.47; N10 0.12 2.33 2.13; H11 0.63 3.11 2.56; H12 -0.82 2.27 2.55; Rh(s) 1.18 0.50 0.18; Rh(s) -0.15 2.80 0.09"}, "run_times": ["a search for a fragment's poses with the learned potential PET-MAD (76 atoms): 444 s on 16 vCPUs (AMD EPYC).", "relaxations with a learned potential, and not DFT (76 atoms): 14 s on one shared H100.", "rev-vdW-DF2 relaxation of a slab, 3 runs (64 to 76 atoms): 27 to 140 s each on 16 vCPUs (AMD EPYC).", "rev-vdW-DF2 single point on a slab, with a search for lower electronic states, 3 runs (64 to 76 atoms): 21 to 363 s each on 16 vCPUs (AMD EPYC).", "r²SCAN+rVV10 single point on a slab, with a search for lower electronic states, 2 runs (64 to 76 atoms): 103 to 226 s each on 16 vCPUs (AMD EPYC).", "optB88-vdW single point on a slab, with a search for lower electronic states, 2 runs (64 to 76 atoms): 43 to 75 s each on 16 vCPUs (AMD EPYC).", "RPBE single point on a slab, with a search for lower electronic states, 2 runs (64 to 76 atoms): 26 to 62 s each on 16 vCPUs (AMD EPYC).", "rev-vdW-DF2 force constants of an adsorbate by finite differences in the DFT code, 2 runs (76 atoms): 671 to 759 s each on 16 vCPUs (AMD EPYC)."]}